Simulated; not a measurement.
{"formula": "SrEu(CN2)Cl2", "space_group": "Cm", "property": "effective masses", "method": {"name": "r²SCAN without spin–orbit coupling or phonons, as the bare bands' conductivity masses, averaged over each edge's carriers at 300 K", "program": "The DFT code and BoltzTraP2 26.3.1", "known_error": "We have no test on magnets or on bands as narrow as its holes', whose masses depend strongly on the functional, and whose real carriers often hop as small polarons."}, "notes": ["A carrier's mass is the harmonic mean over directions.", "The distance to the next band is the least at one k-point, among the states within 0.1 eV of the edge.", "A density-of-states mass is that of one band with both spins which would hold as many carriers.", "Spin–orbit coupling on its heavy atoms can change the masses markedly.", "The moments are held in their order, which a real crystal may have lost at 300 K. Another order, even of nearly the same energy, can halve or double a heavy mass.", "Values are capped at 50 mₑ. A heavier mass is only rough, and the interpolation's noise can make it far too light.", "r²SCAN puts europium's filled 4f states too high, so the holes here may be theirs where a real crystal's aren't.", "Coordinates of k are in the reciprocal axes of the conventional cell.", "The remaining notes are on the crystal's structure and ground state.", "r²SCAN can make the volume of a compound of divalent Eu 5% too small.", "r²SCAN puts europium's filled 4f states too high, so the real gap may be much wider than r²SCAN's.", "r²SCAN can choose the wrong magnetic order, or give one to a crystal that really has none."], "caution": "Some of these results are doubtful; see the notes after them.", "structure": {"cell": {"a": 9.637, "b": 4.23, "c": 7.238, "beta": 98.13}, "sites": [["Sr", "2a", 0, 0, 0], ["Eu", "2a", 0.3635, 0, 0.5414], ["C", "2a", 0.6816, 0, 0.768], ["N", "2a", 0.5662, 0, 0.8216], ["N", "2a", 0.7971, 0, 0.7143], ["Cl", "2a", 0.0532, 0, 0.422], ["Cl", "2a", 0.3118, 0, 0.1233]], "relaxed_in": "r²SCAN", "starting_structure": "a calculated one from the Open Quantum Materials Database"}, "values": {"electron_mass_mₑ": 0.63, "electron_masses_by_direction_mₑ": {"along b": 0.51, "along [101]": 0.64, "at 17° from [10−1]": 0.84}, "electron_density_of_states_mass_mₑ": 0.4, "effective_density_of_conduction_states_at_300_K_per_cm3": 6.3e+18, "conduction_bottom_at": "Γ", "distance_to_the_next_conduction_band_of_its_spin_eV": 0.33, "distance_to_the_conduction_bottom_of_the_other_spin_eV": 0.18, "hole_mass_mₑ": "over 50", "hole_masses_by_direction_mₑ": {"along a": 37, "along b": "over 50", "normal to the ab plane": "over 50"}, "hole_density_of_states_mass_mₑ": 19, "effective_density_of_valence_states_at_300_K_per_cm3": 2.1e+21, "valence_top_at": "zone-boundary point k = (1, 0, 0)", "distance_to_the_next_valence_band_of_its_spin_eV": 0.0, "distance_to_the_valence_top_of_the_other_spin_eV": "over 3"}, "ground_state": {"method": "r²SCAN", "program": "dft", "energy_above_hull_meV_per_atom": 1, "magnetic_order": "ferromagnetic", "kind_of_order_is_decided_in_this_method": false}, "notes_on_the_results": {"notes": ["Holes, whose edge lies at the zone-boundary point k = (1, 0, 0): 37.2 mₑ along a, 56 along b and 730 normal to the ab plane, with a harmonic mean of 65. Their density-of-states mass, that of one band with both spins which would hold as many carriers as all their valleys do, is 19.0 mₑ. At the edge's own wavevector, the next band of its spin lies 0.06 eV lower. Among the states within 0.1 eV of the edge, that vertical distance falls to zero. The other spin's edge lies about 3.45 eV lower.", "The gap of these bands, 1.30 eV, is well under HSE06's, 3.23, so their edges may be other states than the real ones, or have other shapes.", "The remaining notes are on the crystal's structure and ground state.", "The magnetic order is undecided, since the lowest states are too close to rank with confidence.", "The gap depends on the order: in r²SCAN and on the same k-points, another state, with opposed spins and no net moment, has a gap that is 0.08 eV wider."]}, "run_times": {"this_property": ["r²SCAN single point with band energies, 5 runs (7 atoms, 288 k-points, spin-polarised): from 17 s to 59 s (both of those: bands at 320 k-points) on 16 vCPUs, summing to 2.6 min.", "BoltzTraP2, band interpolation and Boltzmann transport (7 atoms, 10 bands, 500 irreducible k-points): 16 s on 4 vCPUs (AMD EPYC).", "Together these used 42 vCPU-minutes."]}}